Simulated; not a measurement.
{"formula": "MgTaMn4", "space_group": "F-43m", "property": "plasma frequency and Fermi velocity", "method": {"name": "r²SCAN", "program": "The DFT code and BoltzTraP2 26.3.1", "known_error": "In our tests on 28 metals, its plasma frequencies missed the measured ones by 13% in the median and were mostly too high, most of all in the magnets Fe and FeSn, at 1.7 and 2.6 times the measured."}, "notes": ["BoltzTraP2 interpolated the bands from 308 irreducible k-points. The sums over the Fermi surface are at 300 K, without spin–orbit coupling, averaged over magnetic domains. The plasma frequency is Drude's, unscreened. All electrons are taken to have one mean free path λ, which isn't calculated. Correlations that make electrons heavier are left out.", "These are the figures of the magnetic order that is given, and can change much with that order.", "The remaining notes are on the crystal's structure and ground state.", "r²SCAN can give a metal moments that are too large, or that the real one lacks, and can choose the wrong order."], "caution": "The crystal's structure or ground state is in some doubt; see the notes after the results.", "structure": {"cell": {"a": 6.985}, "sites": [["Mg", "4a", 0, 0, 0], ["Ta", "4c", 0.25, 0.25, 0.25], ["Mn", "16e", 0.6257, 0.6257, 0.6257]], "relaxed_in": "r²SCAN", "starting_structure": "a calculated one from the Alexandria database"}, "values": {"plasma_frequency_eV": 2.36, "rms_fermi_velocity_1e5_m_per_s": 2.5, "resistivity_times_mean_free_path_1e-16_ohm_m2": 23.5}, "ground_state": {"method": "r²SCAN", "program": "dft", "energy_above_hull_meV_per_atom": 136, "magnetic_order": "antiferromagnetic"}, "notes_on_the_results": {"notes": ["On their own k-mesh, these sums have 0.49 states per eV and atom at the Fermi level.", "The remaining notes are on the crystal's structure and ground state.", "In its magnetic order, a distortion strains the crystal by up to 0.6% and shifts atoms by up to 0.03 Å, which is averaged out in the structure that is given."]}, "run_times": {"this_property": ["r²SCAN single point with band energies, 5 runs (12 atoms, 490 k-points, spin-polarised): from 18 s (bands at 126 k-points) to 93 s (bands at 320 k-points) on 16 vCPUs, summing to 4.0 min.", "BoltzTraP2, band interpolation and Boltzmann transport, 3 runs (12 atoms, 14 bands): from 4 s (60 irreducible k-points) to 6 s (308 irreducible k-points) on 4 vCPUs (Intel Xeon), summing to 14 s.", "Together these used 65 vCPU-minutes."]}}